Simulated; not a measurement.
{"formula": "BaSrAuP", "space_group": "F-43m", "property": "Seebeck coefficient against doping and temperature", "of": {"carriers": "holes"}, "method": {"name": "Boltzmann equation at a constant relaxation time, on HSE06's bands with spin–orbit coupling, as our own script fitted them to its levels and r²SCAN's", "program": "The DFT code and BoltzTraP2 26.3.1", "known_error": "In our tests on 16 doped crystals with gaps under 1 eV in r²SCAN, it missed 66 measured coefficients by 20 μV/K in the median, and nine in ten by under 70."}, "notes": ["BoltzTraP2 interpolated the bands from 304 k-points that symmetry leaves distinct, and misses further points near the edges by about 1 meV.", "Each mass is that of one parabolic band with as many holes and the same conductivity or Seebeck coefficient. Those are of the holes alone, and count the undoped crystal's own among them.", "While one sign of carrier conducts, the coefficient depends on how the relaxation time changes with energy, and not on its length. The second set of values has scattering in proportion to the density of states, which in doped crystals missed measurements by more, nearly always falling short, and sometimes had the wrong sign.", "Doping only moves the Fermi level in the static crystal's bands, which is crude at 10²¹ per cm³. Phonon drag and polarons are left out, and whether the crystal can be so doped or so heated isn't calculated."], "caution": "Some of these results are doubtful; see the notes after them.", "values": {"net_doping_per_cm3": [1e+18, 1e+19, 1e+20, 1e+21], "seebeck_coefficient_microvolt_per_K": {"300 K": [527, 331, 152, 69], "600 K": [641, 444, 256, 117], "900 K": [309, 504, 319, 148]}, "seebeck_coefficient_with_scattering_by_density_of_states_microvolt_per_K": {"300 K": [476, 280, 101, 26], "600 K": [565, 369, 180, 71], "900 K": [28, 421, 246, 112]}, "conductivity_over_relaxation_time_1e18_per_ohm_m_s": {"300 K": [0.095, 0.94, 8.8, 70], "600 K": [0.082, 0.82, 7.9, 70], "900 K": [0.13, 0.76, 7.4, 68]}, "undoped_seebeck_coefficient_microvolt_per_K": {"600 K": -261, "900 K": -172}, "undoped_seebeck_coefficient_with_scattering_by_density_of_states_microvolt_per_K": {"600 K": -510, "900 K": -364}, "undoped_conductivity_over_relaxation_time_1e18_per_ohm_m_s": {"600 K": 0.0035, "900 K": 0.12}, "undoped_carriers_of_each_sign_per_cm3": {"600 K": 1.5e+16, "900 K": 5.5e+17}, "fermi_level_below_the_valence_band_top_eV": {"300 K": [-0.1, -0.04, 0.04, 0.2], "600 K": [-0.25, -0.13, -0.01, 0.19], "900 K": [-0.42, -0.26, -0.07, 0.16]}, "conductivity_mass_in_electron_masses": {"300 K": [0.3, 0.3, 0.32, 0.4], "600 K": [0.34, 0.35, 0.36, 0.4], "900 K": [0.38, 0.38, 0.38, 0.41]}, "seebeck_mass_in_electron_masses": {"300 K": [1.3, 1.3, 1.3, 2.4], "600 K": [1.6, 1.6, 1.7, 2.2], "900 K": [1.8, 1.8, 1.8, 2.0]}, "highest_power_factor_over_relaxation_time_1e10_W_per_m_K2_s": {"300 K": 34, "600 K": 96, "900 K": 150}, "doping_at_that_power_factor_per_cm3": {"300 K": 1e+21, "600 K": 1e+21, "900 K": 1e+21}, "seebeck_coefficient_at_that_power_factor_microvolt_per_K": {"300 K": 69, "600 K": 117, "900 K": 148}, "with_a_coefficient_of_at_least_100_microvolt_per_K": {"highest_power_factor_over_relaxation_time_1e10_W_per_m_K2_s": {"300 K": 21}, "doping_at_that_power_factor_per_cm3": {"300 K": 3e+20}, "seebeck_coefficient_at_that_power_factor_microvolt_per_K": {"300 K": 101}}, "gap_of_these_bands_eV": 0.91}, "structure": {"cell": {"a": 7.657}, "sites": [["Ba", "4a", 0, 0, 0], ["Sr", "4b", 0.5, 0.5, 0.5], ["Au", "4c", 0.25, 0.25, 0.25], ["P", "4d", 0.75, 0.75, 0.75]], "relaxed_in": "r²SCAN+rVV10", "starting_structure": "a calculated one from the Alexandria database"}, "ground_state": {"method": "r²SCAN+rVV10", "program": "dft", "energy_above_hull_meV_per_atom": 67, "magnetic_order": "none"}, "notes_on_the_results": {"notes": ["The bands are r²SCAN's, corrected by a fit to HSE06's own levels at 56 k-points. Near the edges the fit misses a point that is left out of it by about 2 meV, on average.", "The bands have a gap of 0.91 eV, against a gap of 0.80 eV in r²SCAN with spin–orbit coupling.", "Within 0.3 eV of their top, the valence bands have maxima at L (4 valleys). Valleys with a barrier of under 15 meV between them count as one.", "The undoped crystal's own electrons and holes change the coefficient by 10 μV/K or more up to 10¹⁸ per cm³ at 900 K, and the second set's often at heavier doping and lower temperature too. Those values hang on the gap, and on giving electrons and holes the same relaxation time.", "The undoped values hang on the gap, and the coefficient above all on the assumption that electrons and holes have the same relaxation time. At 600 K they hold only for a perfect crystal, since a real one's defects can outnumber so few carriers. At 300 K the gap is too wide for the sums to give them.", "The highest power factor is sought among the dopings of 10¹⁷ to 10²¹ per cm³ that give the coefficient the carriers' own sign, and leave the Fermi level within 0.5 eV of the gap. At 300, 600 and 900 K it is still rising at one of those limits. At 300 K its coefficient is under 100 μV/K in size, so the carriers' own conduction of heat would leave a poor thermoelectric.", "The remaining notes are on the crystal's structure and ground state.", "At its size, the gap in r²SCAN+rVV10 is typically 20 to 40% too narrow, by our tests, and can be under half the real one."]}, "run_times": {"this_property": ["r²SCAN single point, 2 runs (4 atoms): 5 s (5×5×5 k-mesh) and 7 s (7×7×7 k-mesh) on 4 vCPUs (AMD EPYC).", "r²SCAN single point with band energies, 4 runs (4 atoms, 5×5×5 k-mesh): from 6 s (bands at 31 k-points) to 7 s (bands at 21 k-points) on 4 vCPUs (AMD EPYC), summing to 25 s.", "r²SCAN+SOC single point with band energies, 6 runs (4 atoms, 5×5×5 k-mesh): from 15 s (bands at 8 k-points) to 28 s (bands at 70 k-points) on 4 vCPUs (Intel Xeon), summing to 1.8 min.", "r²SCAN+SOC single point with band energies, 2 runs (4 atoms, 5×5×5 k-mesh): 5 s (bands at 104 k-points) and 16 s (bands at 120 k-points) on 16 vCPUs.", "Gaussian-process model of a hybrid's correction to the bands, 3 runs: 1 s each on 4 vCPUs (AMD EPYC), summing to 3 s.", "HSE06+SOC single point with band energies, 2 runs (4 atoms, 4×4×4 k-mesh, light settings): 20 s (bands at 20 k-points) and 61 s (bands at 28 k-points) on 16 vCPUs.", "BoltzTraP2, band interpolation and Boltzmann transport (4 atoms, 12 bands, 304 irreducible k-points): 10 s on 4 vCPUs (AMD EPYC).", "BoltzTraP2, band interpolation and search for valleys (4 atoms, 12 bands, 304 irreducible k-points): 8 s on 4 vCPUs (AMD EPYC).", "Together these used 38 vCPU-minutes."]}}